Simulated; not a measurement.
{"formula": "Tl2MnCr2Se6", "space_group": "C2/m", "property": "magnetic ground state among collinear orders", "method": {"name": "r²SCAN", "program": "dft", "known_error": "On metals of V to Ni other than oxides and halides in our tests, it told rightly whether a magnet has a net moment or is an antiferromagnet in 82 of 96, made strong magnets' net moments 14% too large on average, and gave moments to 13 of 22 that have no magnetic order. Its competing phases and elements may have used any of our builds. Put on one zero, their energies agreed within 0.13 meV per atom in nine of ten, but about one magnetic run in fifty ended in another state."}, "notes": ["The moments are spins alone, and a site's is that within a sphere whose radius is about 0.4 of its atom's shortest bond.", "A label such as Se1 counts that element's sites, in the structure's order.", "The values with spin–orbit coupling rest on a further run, with no atom moved and the spins started along c. All the others leave it out.", "The polarisation is averaged over about 0.1 eV.", "Moments that are too large can reverse the polarisation's sign, as they do in iron.", "In our tests r²SCAN made most magnetic metals' net moments too large, a few by over half. A weak moment can be several times too large, and even a large one may not be real.", "Without a U, r²SCAN can turn an insulating sulfide or selenide with moments into a metal, as r²SCAN did GaV₄S₈ in our tests, though most such metals had no gap in HSE06 either."], "caution": "Some of these results are doubtful; see the notes after them.", "values": {"magnetic_order": "ferromagnetic", "kind_of_order_is_decided_in_this_method": true, "net_moment_μB_per_formula_unit": 9.02, "magnetisation_T": 0.39, "site_moments_μB": {"Mn": 3.5, "Cr": 2.93, "Se1": -0.13, "Se2": -0.13}, "spin_polarisation_at_fermi_level_percent": 76, "with_spin_orbit": {"sizes_of_spin_moments_μB": {"Mn": 3.51, "Cr": 2.93}, "net_spin_moment_μB_per_formula_unit": 9.05}, "without_it_on_the_same_k_points": {"sizes_of_spin_moments_μB": {"Mn": 3.5, "Cr": 2.93}, "net_spin_moment_μB_per_formula_unit": 9.04}, "list_of_orders": [{"order": "parallel spins", "energy_meV_per_magnetic_atom": 0}, {"order": "spins opposed in none of the Cr–Cr pairs at 3.69 Å, none of the Cr–Mn pairs at 3.70 Å and all of the Cr–Cr pairs at 7.86 Å", "energy_meV_per_magnetic_atom": 8.8}, {"order": "spins opposed in 1/4 of the Cr–Cr pairs at 3.69 Å, half of the Cr–Mn pairs at 3.70 Å and 1/4 of the Cr–Cr pairs at 7.86 Å", "energy_meV_per_magnetic_atom": 34}, {"order": "spins opposed in all of the Cr–Cr pairs at 3.69 Å, all of the Cr–Mn pairs at 3.70 Å and none of the Cr–Cr pairs at 7.86 Å", "energy_meV_per_magnetic_atom": 42}, {"order": "Cr opposed to Mn (spins opposed in none of the Cr–Cr pairs at 3.69 Å, all of the Cr–Mn pairs at 3.70 Å and none of the Cr–Cr pairs at 7.86 Å)", "energy_meV_per_magnetic_atom": 76}]}, "structure": {"cell": {"a": 6.425, "b": 11.171, "c": 7.901, "beta": 106.39}, "sites": [["Tl", "4g", 0, 0.1695, 0], ["Mn", "2c", 0, 0, 0.5], ["Cr", "4h", 0, 0.3311, 0.5], ["Se", "4i", 0.2691, 0, 0.3209], ["Se", "8j", 0.2286, 0.1646, 0.6803]], "relaxed_in": "r²SCAN", "starting_structure": "a calculated one from the Alexandria database"}, "ground_state": {"method": "r²SCAN", "program": "dft", "energy_above_hull_meV_per_atom": 0}, "notes_on_the_results": {"notes": ["By their coarse meshes of k-points, the list's energies can be several meV off.", "This is the lowest state found from 13 collinear starts. The list's distances and energies, per Mn or Cr atom, are from rougher runs with fewer k-points, on the structure relaxed from parallel spins. With the two compared states relaxed and with the full k-points, the best other state lies 8.0 meV per Mn or Cr atom higher. The list leaves out further states, from +43 up.", "It isn't a half-metal: the minority spin has a gap of 1.00 eV, but the Fermi level lies 0.12 eV below it.", "Spin–orbit coupling takes the ground state's density of states at the Fermi level from 0.14 to 0.17 per eV per atom."]}}